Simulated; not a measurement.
{"formula": "Na5MnO4", "space_group": "Pmn2_1", "property": "dielectric response", "method": {"name": "r²SCAN+U (U = 1.7 eV on Mn) finite displacements for the vibrations and the Born charges, by forces and Berry phases, and HSE06 perturbation theory for the electronic permittivity, at 0 K, in its magnetic order", "program": "dft", "known_error": "In our tests of this method on magnetic insulators in which HSE06 gave a value, most of them with a U, the electronic permittivity was typically 5% from the measured one (12 crystals, whose mean errors reached 10%), and the static one typically 7% (15, many measured at room temperature, whose mean errors reached 21%)."}, "notes": ["Perturbation theory here doesn't take r²SCAN with spin, so the electronic permittivity is HSE06's, on the same structure.", "The indices and the reflectance, at normal incidence, hold well below the gap and above the vibrations, and the polarisability is by Clausius and Mossotti's relation. A single permittivity is a mean over directions, and the single index and the reflectance follow from the mean electronic permittivity. The principal indices are listed lowest first, and the birefringence is their spread.", "Tensors have x along a and y in the plane of a and b, and a Born tensor is that of the atom at its site's listed position, with a row for each direction of the field. An element's sites are numbered in the structure's order.", "The listed frequencies are harmonic, at Γ and transverse, with each degenerate set given once. Stability away from Γ wasn't calculated.", "The static permittivity is for a cell that keeps its shape, so it leaves out any part from a piezoelectric strain.", "The remaining notes are on the crystal's structure and ground state.", "In our tests on oxides, the gap in r²SCAN with a U missed measured ones by 0.5 eV on average, and was about as often too wide as too narrow.", "r²SCAN+U can choose the wrong magnetic order, or give one to a crystal that really has none."], "values": {"static_permittivity": 8.65, "electronic_permittivity": 2.91, "ionic_permittivity": 5.74, "refractive_index": 1.71, "principal_refractive_indices": [1.677, 1.695, 1.745], "birefringence": 0.068, "reflectance_below_the_gap": 0.068, "electronic_polarisability_Å3_per_formula_unit": 12.4, "static_permittivity_tensor": [[10.3, 0, 0], [0, 7.02, 0], [0, 0, 8.6]], "electronic_permittivity_tensor": [[3.05, 0, 0], [0, 2.81, 0], [0, 0, 2.87]], "born_charges_e": [{"site": "Na1", "mean": 1.08, "tensor": [[1.15, 0, 0], [0, 1.17, -0.04], [0, 0.06, 0.92]]}, {"site": "Na2", "mean": 0.94, "tensor": [[1.0, -0.13, -0.16], [-0.11, 0.75, 0.01], [-0.03, -0.08, 1.07]]}, {"site": "Na3", "mean": 1.02, "tensor": [[0.97, 0.14, -0.11], [0.02, 1.12, 0.03], [-0.11, -0.01, 0.96]]}, {"site": "Mn", "mean": 2.29, "tensor": [[2.79, 0, 0], [0, 1.92, 0.68], [0, 0.73, 2.15]]}, {"site": "O1", "mean": -1.83, "tensor": [[-1.42, 0, 0], [0, -2.49, -0.41], [0, -0.48, -1.57]]}, {"site": "O2", "mean": -1.85, "tensor": [[-1.38, 0, 0], [0, -1.52, -0.47], [0, -0.42, -2.63]]}, {"site": "O3", "mean": -1.81, "tensor": [[-2.54, -0.36, 0.46], [-0.25, -1.41, 0.12], [0.41, 0.17, -1.47]]}], "infrared_active_frequencies_cm-1": [93, 102, 119, 141, 145, 153, 160, 167, 169, 173, 184, 193, 198, 211, 212, 228, 236, 237, 252, 254, 255, 261, 267, 268, 280, 281, 289, 294, 301, 309, 309, 366, 369, 370, 399, 409, 410, 468, 500, 516, 520, 525, 586, 593], "permittivity_that_each_adds": [1.01, 0.34, 0.79, 0.02, 0.0, 0.0, 0.13, 0.0, 0.13, 0.02, 0.15, 0.21, 0.0, 0.33, 0.01, 0.06, 0.01, 0.01, 0.03, 0.16, 0.04, 0.02, 0.04, 0.0, 0.28, 0.19, 0.04, 0.04, 0.12, 0.0, 0.02, 0.08, 0.14, 0.23, 0.0, 0.07, 0.02, 0.06, 0.25, 0.41, 0.2, 0.03, 0.0, 0.0], "other_optical_frequencies_cm-1": [77, 131, 150, 168, 188, 217, 224, 234, 262, 334, 385, 395, 544], "highest_polar_longitudinal_frequency_cm-1": 634}, "structure": {"cell": {"a": 7.74, "b": 5.981, "c": 5.775}, "sites": [["Na", "2a", 0, 0.1779, 0], ["Na", "4b", 0.1781, 0.5715, 0.3024], ["Na", "4b", 0.1988, 0.1063, 0.4922], ["Mn", "2a", 0, 0.6728, 0.7441], ["O", "2a", 0, 0.3744, 0.6226], ["O", "2a", 0, 0.7865, 0.0504], ["O", "4b", 0.2253, 0.7567, 0.6446]], "relaxed_in": "r²SCAN+U (U = 1.7 eV on Mn)", "starting_structure": "a calculated one from the Materials Project"}, "ground_state": {"method": "r²SCAN+U", "program": "dft", "energy_above_hull_meV_per_atom": 21, "magnetic_order": "antiferromagnetic"}, "notes_on_the_results": {"notes": ["Of the 5.74 that the ions add to the mean permittivity, 1.01 comes from the vibration at 93 cm⁻¹ (kinetic energy 89% Na) and 0.79 from that at 119 cm⁻¹ (59% Na, 24% O and 18% Mn). The polar vibrations' mean frequency, weighted by what each adds and taken over inverse squares, is 149 cm⁻¹.", "The lowest optical vibration's kinetic energy is 96% Na, and the highest one's 97% O.", "For comparison, the crystal was relaxed again and calculated wholly in PBEsol, with a U of 3.9 eV on Mn. Its volume there is 0.9% larger. Its gap on the k-mesh is then 1.67 eV. That gives a mean electronic permittivity of 3.47 and a static one of 9.76, with the lowest vibration at 74 cm⁻¹. That relaxation, and any run in PBEsol with phonons or Berry phases, count in this record's times, but not in its values."]}, "run_times": {"this_property": ["r²SCAN+U finite-difference Γ-point phonons with their ground state (40 atoms, 36 k-points, spin-polarised): 26 min on 16 vCPUs (Intel Xeon).", "r²SCAN+U single point with Berry-phase polarisation, 35 runs (40 atoms, 60 k-points, spin-polarised): 26 s to 2.8 min each on 16 vCPUs, summing to 56 min.", "HSE06 single point (40 atoms, 12 k-points, spin-polarised): 12 min on 16 vCPUs (Intel Xeon).", "HSE06 DFPT permittivity and Born charges with their ground state (40 atoms, 12 k-points, further k-points of its own for the field's response, spin-polarised): 16 min on 32 vCPUs (Intel Xeon).", "PBEsol+U single point, 2 runs (40 atoms, 16 k-points, spin-polarised): 31 to 33 s each on 4 vCPUs (AMD EPYC).", "PBEsol+U single point (40 atoms, 80 k-points, spin-polarised): 30 s on 16 vCPUs (AMD EPYC).", "PBEsol+U search for the lowest filling of the orbitals (40 atoms, 6 k-points, spin-polarised, light settings): 25 s on 4 vCPUs (AMD EPYC).", "PBEsol+U relaxation (40 atoms, 16 k-points, spin-polarised, 5 steps): 19 s on 16 vCPUs (AMD EPYC).", "PBEsol+U single point with band energies, 3 runs (40 atoms, 80 k-points, spin-polarised): from 28 s (bands at 6 k-points) to 75 s (bands at 59 k-points) on 16 vCPUs (AMD EPYC), summing to 2.4 min.", "PBEsol+U DFPT Γ-point phonons, permittivity and Born charges with their ground state (40 atoms, 36 k-points, further k-points of its own for the field's response, spin-polarised): 15 min on 16 vCPUs (Intel Xeon).", "Together these used 38 vCPU-hours."]}}